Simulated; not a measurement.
{"step": "CH3CHCH2* → CH3CHCH* + H*", "face": "PtSi(011)", "about": "Part of a network of reactions for the thermal atomic layer deposition of PtSi on itself. The slab was cut from the crystal at rev-vdW-DF2's lattice (a = 5.657, b = 3.626, c = 5.967 Å), and is 8.2 Å thick, with its lowest 50% of atoms held and Si outermost. In rev-vdW-DF2 it had the lowest surface energy of 37 endings of 9 low-index faces that aren't polar, each in its smallest cell, at chemical potentials midway between those of the film's equilibria with its two neighbouring solids. In rev-vdW-DF2's tests of this slab with Cl, CO and an adatom, a finer k-mesh than the energies' moved an energy of adsorption by up to 0.02 eV (1.4%), and more held layers by 0.11 eV (9.7%), where the percentages are of those energies' mean size.", "method": "Plane-wave PAW DFT in our DFT code. rev-vdW-DF2 made the structures and vibrations, from starts that learned potentials proposed, and r²SCAN+rVV10, optB88-vdW and RPBE are single points on those structures. optB88-vdW is close kin to rev-vdW-DF2, so their agreement shows little, and RPBE has no dispersion, so it binds large fragments too weakly. A star marks what is adsorbed. Each fragment is alone in its cell on a clean face, where a film that grows is crowded and rough. Energies are electronic, with no zero-point energy unless they say so. The slab is Pt48Si48, with its lowest 48 atoms held, in a cell of 1.58 nm² by 25 Å, with a dipole correction. Its k-mesh is 2×2 shifted for structures and 2×2 shifted for energies, which are extrapolated from a Gaussian smearing of 0.2 eV. Each energy had a search for lower electronic states. rev-vdW-DF2's also tested for a magnet, and the other methods have spin only where it found one. Wavenumbers are with the slab held still, so by the reduced mass the stretch of a bond to one of its atoms is too low, by up to about half where that atom is much the lighter. Reactants and products are each at their lowest found, and apart, from runs that aren't among those timed here. Free molecules and solids were relaxed in rev-vdW-DF2 too, in cells and meshes of their own, and each method has one cutoff for them and the slab. Atoms count as bonded within 1.22 times the sum of their covalent radii plus 0.1 Å, and hollows of different stacking aren't told apart.", "search": "The learned potential PET-MAD began 18 scans and 40 guesses with the bonds half made, and refined the lowest, which it also tried at 24 other places. Another learned potential climbed from 32 copies of the lowest tops. DFT tried 2 of the lowest paths, and a lower one may exist. Moves between sites and conformers are taken to be faster than the step. One calculator jumped between all these structures, which is the likely cause of any warning on its trajectory's energy.", "known_errors": ["Against 15 barriers of small molecules on Ru, Rh, Ir and NiAl, derived from measurements (three are those of functionals that match molecular beams, one of them RPBE), the mean absolute error was 0.41 eV (46% of the mean size) in rev-vdW-DF2, 0.50 (55%) in r²SCAN+rVV10, 0.35 (39%) in optB88-vdW and 0.16 (18%) in RPBE. On average rev-vdW-DF2 put the 7 from the gas 0.56 eV (77%) too low, the 5 splittings on the surface 0.29 eV (31%) too low and the 3 recombinations 0.28 eV (22%) too high. In rev-vdW-DF2, 29 differences between them of over 0.2 eV (0.87 on average) were 58% off, and 86% had the right sign. So rev-vdW-DF2 missed our pass mark (0.2 eV and 25%, with differences under 50% off and 85% right in sign). RPBE met it. Trends between faces are barely tested. No measured case had a halogen, a precursor or a large ligand, or was on Mo or a silicide.", "A random 162 steps were searched again on PET-MAD alone, about three times as hard and from another seed. In rev-vdW-DF2 its top was over 0.1 eV lower (about 14% of a typical barrier) in 24, and that much higher in 11. Only 10 of the lower ones were converged saddles that lead to the products, and those were at most 0.5 eV lower.", "As a test of the program alone, VASP made r²SCAN+rVV10 single points on the same structures for 1099 steps of smaller fragments without spin. Its barriers differed from our DFT code's by a mean 0.004 eV (0.6% of their mean size), and by at most 0.03."], "outcome": "The top is a saddle that was converged on DFT's forces, with a negative curvature along its mode. DFT relaxations from its two sides gave the structures before and after it. Those could stop at 0.05 eV/Å, so either may be a shelf and no true minimum.", "top_above_the_reactants_eV": {"rev-vdW-DF2": 1.6, "r²SCAN+rVV10": 1.7, "optB88-vdW": 1.68, "RPBE": 1.78, "range": "0.18 eV, 11% of their mean size (0.10 eV without RPBE)"}, "top_above_the_free_molecule_eV": {"rev-vdW-DF2": -0.12, "r²SCAN+rVV10": -0.35, "optB88-vdW": -0.03, "RPBE": 0.68, "range": "1.03 eV, 349% of their mean size (0.32 eV without RPBE)", "signs": "differ, but only by RPBE's"}, "reaction_energy_eV": {"rev-vdW-DF2": 0.25, "r²SCAN+rVV10": 0.22, "optB88-vdW": 0.2, "RPBE": 0.11, "range": "0.14 eV, 72% of their mean size (0.05 eV without RPBE)", "signs": "agree"}, "rates": {"about": "By transition-state theory, at kT/h over the highest in free energy of the top and the two sides, with no tunnelling, diffusion or count of equivalent paths. Where two fragments meet, a constant is per site, and is to be multiplied by both coverages. The adsorbate's atoms vibrate harmonically on a rigid slab, with imaginary modes and those under 50 cm⁻¹ raised to that, which understates the entropy of what is loosely bound.", "°C": [200, 300, 400], "forward": {"rev-vdW-DF2_zero_point_change_to_the_top_eV": -0.15, "rev-vdW-DF2_prefactor_over_the_top_at_300_°C_per_s": "5.5e+12", "log10_rate_constant_per_s": {"rev-vdW-DF2": [-2.8, 0.0, 1.9], "r²SCAN+rVV10": [-3.9, -0.9, 1.2], "optB88-vdW": [-3.6, -0.7, 1.4], "RPBE": [-4.6, -1.6, 0.6], "range": [1.8, 1.6, 1.3], "range_without_RPBE": [1.1, 0.9, 0.7]}}, "backward": {"rev-vdW-DF2_zero_point_change_to_the_top_eV": -0.03, "rev-vdW-DF2_prefactor_over_the_top_at_300_°C_per_s": "3.6e+11", "log10_rate_constant_per_s": {"rev-vdW-DF2": [-2.4, 0.0, 1.7], "r²SCAN+rVV10": [-3.9, -1.2, 0.7], "optB88-vdW": [-3.8, -1.1, 0.7], "RPBE": [-5.8, -2.8, -0.6], "range": [3.4, 2.8, 2.3], "range_without_RPBE": [1.5, 1.2, 1.0]}}, "from_the_gas": {"about": "Of an ideal gas that is trapped at every collision, and then either leaves or takes this step, on 15 sites a nm².", "collisions_per_site_and_s_at_10_Pa": [12000.0, 11000.0, 10000.0], "log10_chance_per_collision": {"rev-vdW-DF2": [-3.1, -3.3, -3.5], "r²SCAN+rVV10": [-0.7, -1.4, -1.8], "optB88-vdW": [-4.0, -4.2, -4.2], "RPBE": [-11.6, -10.4, -9.5], "range": [10.9, 9.0, 7.7], "range_without_RPBE": [3.3, 2.8, 2.4]}}}, "in_rev-vdW-DF2": {"apart": {"CH3CHCH2*": "C to 1 Si (×2)", "CH3CHCH*": "C to 1 Si", "H*": "H to 1 Si"}, "along_the_path": {"before": {"eV_against_the_top_on_the_structures_mesh": -1.6, "parting_C1–H3_Å": 1.1, "bonded": "C to 1 Si (×2)"}, "top": {"eV_against_the_top_on_the_structures_mesh": 0.0, "parting_C1–H3_Å": 1.82, "bonded": "C to 1 Pt and 1 Si; H to 1 Pt; C to 1 Si"}, "after": {"eV_against_the_top_on_the_structures_mesh": -0.12, "parting_C1–H3_Å": 2.41, "bonded": "C to 1 Pt and 1 Si; H to 1 Pt; C to 1 Si"}}, "at_the_top": {"bonds_to_the_slab_Å": {"C1–Si(s)": [1.88], "C1–Pt(s)": [2.42], "H3–Pt(s)": [1.66], "C4–Si(s)": [1.96]}, "own_bonds_Å": {"C1–H2": 1.1, "C1–C4": 1.53, "C4–H5": 1.1, "C4–C6": 1.53, "C6–H7": 1.1, "C6–H8": 1.1, "C6–H9": 1.1}, "bader_charge_e": -1.14, "bader_charges_e": {"C1": -0.75, "H2": 0.07, "H3": -0.01, "C4": -0.53, "H5": 0.03, "C6": 0.03, "H7": 0.0, "H8": 0.0, "H9": 0.01}, "work_function_eV": {"clean": 5.07, "with_it": 4.63}, "d_band_centre_of_the_bonded_atoms_when_clean_eV": -3.52, "largest_move_of_a_slab_atom_Å": 0.18, "wavenumbers_cm-1": "622i 75 162 220 252 303 370 515 598 652 862 922 928 1010 1032 1085 1146 1244 1361 1434 1442 1851 2925 2937 2984 3007 3016", "structure_Å": "C1 0.00 0.00 1.28; H2 -0.56 0.63 1.98; H3 -1.68 -0.25 0.62; C4 0.19 -1.46 1.70; H5 1.22 -1.64 2.04; C6 -0.82 -1.91 2.75; H7 -0.72 -1.31 3.68; H8 -1.85 -1.80 2.39; H9 -0.67 -2.97 3.01; Pt(s) -1.02 -0.26 -0.90; Si(s) 1.12 0.80 -0.01; Si(s) -0.01 -2.34 -0.04"}}, "notes": ["No barrier was sought between the gas and its adsorbed state."], "run_times": ["a search for a fragment's poses with the learned potential PET-MAD (105 atoms): 695 s on 16 vCPUs (Intel Xeon).", "a search for a step's saddles with the learned potential PET-MAD (105 atoms): 1,364 s on 16 vCPUs (AMD EPYC).", "rev-vdW-DF2 search for a saddle and its ends in our DFT code, with the learned potential PET-MAD choosing the steps (105 atoms): 627 s on 16 vCPUs (AMD EPYC).", "rev-vdW-DF2 relaxation of a slab in our DFT code (96 atoms): 43 s on 16 vCPUs (AMD EPYC).", "rev-vdW-DF2 single point on a slab in our DFT code, with a search for lower electronic states, 3 runs (96 to 105 atoms): 25 to 1,093 s each on 16 vCPUs (AMD EPYC, Intel Xeon).", "r²SCAN+rVV10 single point on a slab in our DFT code, with a search for lower electronic states, 2 runs (96 to 105 atoms): 137 to 241 s each on 16 vCPUs (AMD EPYC).", "optB88-vdW single point on a slab in our DFT code, with a search for lower electronic states, 2 runs (96 to 105 atoms): 42 to 70 s each on 16 vCPUs (AMD EPYC, Intel Xeon).", "RPBE single point on a slab in our DFT code, with a search for lower electronic states, 2 runs (96 to 105 atoms): 25 to 32 s each on 16 vCPUs (AMD EPYC).", "searches for saddles and their ends with a learned potential, and not DFT (105 atoms): 22 s on one shared H100.", "rev-vdW-DF2 force constants of an adsorbate by finite differences in our DFT code, 2 runs (105 atoms): 720 to 912 s each on 16 vCPUs (Intel Xeon)."]}